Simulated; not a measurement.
{"formula": "Ba(H2Se)(SeH)2", "space_group": "Pmc2_1", "property": "effective masses", "method": {"name": "r²SCAN+rVV10 without spin–orbit coupling or phonons, as the bare bands' conductivity masses, averaged over each edge's carriers at 300 K", "program": "The DFT code and BoltzTraP2 26.3.1", "known_error": "In our tests against HSE06 with spin–orbit coupling, r²SCAN's mean masses were 8% off for the electrons of 12 semiconductors and 13% off for the holes of nine, which were mostly too light."}, "notes": ["The layers lie in the ac plane.", "A carrier's mass is the harmonic mean over directions.", "The distance to the next band is the least at one k-point, among the states within 0.1 eV of the edge.", "Coordinates of k are in the reciprocal axes of the conventional cell.", "The remaining notes are on the crystal's structure and ground state.", "The gap in r²SCAN+rVV10 is typically 20 to 30% too narrow, by our tests."], "caution": "The crystal's structure or ground state is in some doubt; see the notes after the results.", "values": {"electron_mass_mₑ": 0.74, "electron_masses_by_direction_mₑ": {"along b": 0.56, "along a": 0.69, "along c": 1.2}, "electron_mass_within_layers_mₑ": 0.88, "electron_density_of_states_mass_mₑ": 0.85, "effective_density_of_conduction_states_at_300_K_per_cm3": 2e+19, "conduction_bottom_at": "zone-boundary point k = (0, 0.5, 0)", "distance_to_the_next_conduction_band_eV": 0.25, "hole_mass_mₑ": 2.6, "hole_masses_by_direction_mₑ": {"along a": 2.0, "along c": 2.2, "along b": 5.0}, "hole_mass_within_layers_mₑ": 2.1, "hole_density_of_states_mass_mₑ": 2.8, "effective_density_of_valence_states_at_300_K_per_cm3": 1.2e+20, "valence_top_at": "Γ", "distance_to_the_next_valence_band_eV": 0.0}, "structure": {"cell": {"a": 4.695, "b": 9.821, "c": 7.045}, "sites": [["Ba", "2a", 0, 0.1762, 0], ["H", "2b", 0.5, 0.1097, 0.4357], ["H", "2b", 0.5, 0.405, 0.2002], ["H", "4c", 0.2235, 0.3885, 0.5126], ["Se", "2a", 0, 0.2785, 0.5077], ["Se", "2b", 0.5, -0.021, 0.768], ["Se", "2b", 0.5, 0.4102, 0.9914]], "relaxed_in": "r²SCAN+rVV10", "starting_structure": "a calculated one from the Open Quantum Materials Database"}, "ground_state": {"method": "r²SCAN+rVV10", "program": "dft", "energy_above_hull_meV_per_atom": 8, "magnetic_order": "none"}, "notes_on_the_results": {"notes": ["The remaining notes are on the crystal's structure and ground state.", "The crystal's relaxation moved far from the starting structure."]}, "run_times": {"this_property": ["r²SCAN+rVV10 single point with band energies, 6 runs (16 atoms, 36 k-points): from 13 s (bands at 40 k-points) to 53 s (bands at 320 k-points) on 16 vCPUs (Intel Xeon), summing to 3.2 min.", "BoltzTraP2, band interpolation and Boltzmann transport (16 atoms, 7 bands, 564 irreducible k-points): 13 s on 4 vCPUs (AMD EPYC).", "Together these used 53 vCPU-minutes."]}}